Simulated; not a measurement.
{"formula": "GdBiO3", "space_group": "R-3", "property": "dielectric response", "method": {"name": "r²SCAN finite displacements for the vibrations and the Born charges, by forces and Berry phases, and HSE06 perturbation theory for the electronic permittivity, at 0 K, in its magnetic order", "program": "dft", "known_error": "In our tests of this method on magnetic insulators in which HSE06 gave a value, most of them with a U, the electronic permittivity was typically 5% from the measured one (12 crystals, whose mean errors reached 10%), and the static one typically 7% (15, many measured at room temperature, whose mean errors reached 21%)."}, "notes": ["The indices and the reflectance, at normal incidence, hold well below the gap and above the vibrations, and the polarisability is by Clausius and Mossotti's relation. A single permittivity is a mean over directions, and the single index and the reflectance follow from the mean electronic permittivity. The principal indices are listed lowest first, and the birefringence is their spread.", "Tensors have x along a and y in the plane of a and b, and a Born tensor is that of the atom at its site's listed position, with a row for each direction of the field.", "The listed frequencies are harmonic, at Γ and transverse, with each degenerate set given once. Stability away from Γ wasn't calculated.", "The values leave out spin–orbit coupling.", "The remaining notes are on the crystal's structure and ground state.", "With spin–orbit coupling a gap in r²SCAN is usually too narrow, so it needn't be nearer the real one than the gap without.", "r²SCAN can choose the wrong magnetic order, or give one to a crystal that really has none."], "caution": "Some of these results are doubtful; see the notes after them.", "values": {"static_permittivity": 26.7, "electronic_permittivity": 4.71, "ionic_permittivity": 22.0, "refractive_index": 2.17, "principal_refractive_indices": [2.122, 2.195, 2.195], "birefringence": 0.072, "reflectance_below_the_gap": 0.136, "electronic_polarisability_Å3_per_formula_unit": 10.5, "static_permittivity_tensor": [[30.8, 0, 0], [0, 30.8, 0], [0, 0, 18.5]], "electronic_permittivity_tensor": [[4.82, 0, 0], [0, 4.82, 0], [0, 0, 4.5]], "born_charges_e": [{"site": "Gd", "mean": 4.06, "tensor": [[3.96, -0.27, 0], [0.27, 3.96, 0], [0, 0, 4.25]]}, {"site": "Bi", "mean": 4.21, "tensor": [[4.62, 0.1, 0], [-0.1, 4.62, 0], [0, 0, 3.39]]}, {"site": "O", "mean": -2.76, "tensor": [[-2.51, 0.39, -0.26], [0.28, -3.21, -0.88], [-0.59, -0.58, -2.54]]}], "infrared_active_frequencies_cm-1": [102, 181, 223, 239, 312, 318, 416, 567], "permittivity_that_each_adds": [6.27, 0.21, 9.64, 3.73, 0.27, 0.62, 1.15, 0.09], "other_optical_frequencies_cm-1": [104, 105, 146, 167, 204, 261, 316, 408, 437, 551], "highest_polar_longitudinal_frequency_cm-1": 611}, "structure": {"cell": {"a": 6.103, "c": 14.778}, "sites": [["Gd", "6c", 0, 0, 0.1365], ["Bi", "6c", 0, 0, 0.3562], ["O", "18f", 0.0405, 0.2867, 0.7454]], "relaxed_in": "r²SCAN", "starting_structure": "a calculated one from the Alexandria database"}, "ground_state": {"method": "r²SCAN", "program": "dft", "energy_above_hull_meV_per_atom": 81, "magnetic_order": "antiferromagnetic"}, "notes_on_the_results": {"notes": ["Those differ slightly, which adds to the error of any difference between the runs, and can by itself fail a check.", "Perturbation theory here doesn't take r²SCAN with spin, so the electronic permittivity is HSE06's, on the same structure. The field's k-mesh was a little too coarse. So HSE06's response is corrected by half of the change that PBEsol shows from that mesh to a converged one, since HSE06's electronic permittivity changed by about that share in our tests. Uncorrected, the mean electronic permittivity is 4.62.", "Of the 22.0 that the ions add to the mean permittivity, 9.64 comes from the vibration at 223 cm⁻¹ (kinetic energy 80% O and 18% Gd), 6.27 from that at 102 cm⁻¹ (48% Bi, 42% Gd and 10% O) and 3.73 from that at 239 cm⁻¹ (94% O). The polar vibrations' mean frequency, weighted by what each adds and taken over inverse squares, is 158 cm⁻¹.", "The lowest optical vibration's kinetic energy is 48% Bi, 42% Gd and 10% O, and the highest one's 99% O.", "The structure's symmetry forbids piezoelectricity.", "For comparison, the crystal was relaxed again and calculated wholly in PBEsol. Its volume there is 1.9% smaller. Its gap on the k-mesh is then 2.45 eV. That gives a mean electronic permittivity of 5.70 and a static one of 29.1, with the lowest vibration at 100 cm⁻¹. That relaxation, and any run in PBEsol with phonons or Berry phases, count in this record's times, but not in its values.", "The remaining notes are on the crystal's structure and ground state.", "Without spin–orbit coupling, a wide gap in r²SCAN of an oxide of Bi is typically within about 10% of the measured edge of absorption."]}, "run_times": {"this_property": ["r²SCAN finite-difference Γ-point phonons with their ground state (10 atoms, 4×4×4 k-mesh, spin-polarised): 4.6 min on 4 vCPUs (AMD EPYC 9R45).", "r²SCAN single point with Berry-phase polarisation, 11 runs (10 atoms, 4×4×4 k-mesh, spin-polarised): 11 to 50 s each on 4 vCPUs, summing to 5.5 min.", "HSE06 single point (10 atoms, 16 k-points, spin-polarised): 11 s on 16 vCPUs (AMD EPYC).", "HSE06 DFPT permittivity and Born charges with their ground state (10 atoms, 16 k-points, spin-polarised): 5.0 min on 16 vCPUs (Intel Xeon 6975P-C).", "PBEsol single point, 3 runs (10 atoms, spin-polarised): from 10 s (4×4×4 k-mesh) to 23 s (6×6×6 k-mesh) on 4 vCPUs, summing to 54 s.", "PBEsol single point with band energies, 3 runs (10 atoms, 6×6×6 k-mesh, spin-polarised): from 22 s (bands at 80 k-points) to 22 s (bands at 12 k-points) on 4 vCPUs, summing to 66 s.", "PBEsol single point with band energies (10 atoms, 6×6×6 k-mesh, bands at 80 k-points, spin-polarised): 11 s on 16 vCPUs (AMD EPYC).", "PBEsol DFPT permittivity and Born charges with their ground state (10 atoms, 16 k-points, spin-polarised): 50 s on 4 vCPUs (AMD EPYC 9R45).", "PBEsol DFPT permittivity and Born charges with their ground state (10 atoms, 98 k-points, further k-points of its own for the field's response, spin-polarised): 65 s on 4 vCPUs (AMD EPYC 9R45).", "PBEsol relaxation (10 atoms, 4×4×4 k-mesh, spin-polarised, 8 steps): 22 s on 4 vCPUs (AMD EPYC).", "PBEsol DFPT Γ-point phonons, permittivity and Born charges with their ground state (10 atoms, 98 k-points, further k-points of its own for the field's response, spin-polarised): 32 s on 16 vCPUs (AMD EPYC).", "Together these used 2.5 vCPU-hours."]}}